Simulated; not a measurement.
{"formula": "YCuZn", "space_group": "C2/m", "property": "surface energy and work function", "of": {"face": "(0 1 0)", "termination": "YCuZn, with YCuZn at 2.18 Å beneath it as cut"}, "method": {"name": "r²SCAN on a slab", "program": "dft", "known_error": "In our r²SCAN tests, work functions were 0.2 eV too low on average and up to 0.7 (37 faces of 16 crystals), and five elements' mean surface energies within 21% of measurement; compounds' are untested."}, "notes": ["The surface stress is rough: in our test on one face of a metal, it went from 0.8 to 1.9 N/m with the mesh and the thickness.", "The cut breaks 15.6 Y–Cu (2.94 to 3.17 Å), 15.6 Y–Zn (3.07 to 3.14 Å), 7.8 Cu–Zn (2.52 Å) and 3.9 Y–Y (3.69 Å) bonds per nm², for the two new faces together.", "The slab is bare and stoichiometric. A learned potential (PET-OMat) chose its cut and starting positions, from which r²SCAN relaxed it. A reconstruction may have been missed, and no other thickness was tried."], "structure": {"cell": {"a": 9.69, "b": 4.35, "c": 6.935, "beta": 130.47}, "sites": [["Y", "4i", 0.0487, 0, 0.2981], ["Cu", "4i", 0.3417, 0, 0.2914], ["Zn", "4i", 0.3289, 0, 0.8911]], "relaxed_in": "r²SCAN", "starting_structure": "a calculated one from the Alexandria database", "slab": {"atoms": 30, "thickness_A": 10.9, "surface_cell": {"a": 6.94, "b": 7.4, "gamma": 85.0}}}, "values": {"surface_energy_J_per_m2": 1.41, "work_function_eV": 3.74, "tensile_surface_stress_averaged_over_directions_N_per_m": 0.6, "outer_atoms_move_out_from_slab_middle_A": {"Y": -0.11, "Zn": -0.02, "Cu": -0.1}}, "ground_state": {"method": "r²SCAN", "program": "dft", "energy_above_hull_meV_per_atom": 6, "magnetic_order": "none"}, "run_times": {"this_property": ["The learned potential PET-OMat, first guess at the structure, which DFT may not use (6 atoms): 9 s on 4 vCPUs (AMD EPYC).", "The learned potential PET-OMat, screening and relaxations of candidate slabs, 3 runs (at most 112 atoms): from 28 s (1 face) to 3.3 min (14 faces) on 16 vCPUs (AMD EPYC), summing to 4.4 min.", "r²SCAN relaxation in a fixed cell, 3 runs (cell with vacuum, 4 steps): from 33 s (30 atoms, 30 k-points) to 40 s (18 atoms, 81 k-points) on 16 vCPUs (Intel Xeon), summing to 1.9 min.", "r²SCAN single point, 6 runs: from 19 s (18 atoms, 169 k-points, cell with vacuum) to 69 s (6 atoms, 2,366 k-points) on 16 vCPUs, summing to 4.2 min.", "Together these used 2.8 vCPU-hours.", "These runs were for 3 cuts of its faces together."]}}